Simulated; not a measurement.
{"formula": "LaAg", "space_group": "Pm-3m", "property": "a structure, formation energy and energy above competing phases from up to four learned potentials", "method": {"name": "a look by learned potentials, starting from the crystal as relaxed in r²SCAN", "program": "UPET 0.3.1; MACE 0.3.16; ASE 3.30", "run_in": "the learned potential PET-MAD", "as_run": ["Learned potentials relaxed the crystal again, with its symmetry kept, so the structure and all values here come from their relaxations and not from DFT's. They give no moments and no gap. This is PET-MAD's structure."], "in_general": "Up to four learned potentials, and not DFT, relax the crystal, its elements and its likeliest competing phases: PET-MAD 1.6 and PET-OMATPES, which learned r²SCAN, and PET-OMat and MACE-MPA-0, which learned PBE. The first that suits it gives the values. None has dispersion or tells magnetic orders apart. For nine in ten dense, nonmagnetic crystals, volume was within 1% of r²SCAN's, and energy above competing phases within 25 meV per atom. ASE relaxes each structure, and our own scripts compare their energies. A gas is taken as a solid, with a fixed correction to r²SCAN's gas in the potentials that learned that functional."}, "notes": ["potential | learned from | space group | volume (Å³ per atom) | formation energy (eV per atom) | height above the lowest mixture (meV per atom) | height above the formula's lowest other listed structure (meV per atom)", "Fixed settings of the potentials' relaxations of a crystal and its competing phases, unless a run says otherwise: BFGS moves the atoms and the cell together, in steps of up to 0.15 Å, until the forces are under 0.003 eV/Å or ten energies in a row lie within 0.04 meV per atom. It stops after 300 steps, or fewer in a cell of over 20 atoms, and has then settled only if its energy moved by under 2 meV per atom in the last fifth of those steps."], "values": {"volume_in_a_learned_potential_at_its_own_relaxed_structure_in_Å³_per_atom": 27.34, "formation_energy_in_a_learned_potential_at_its_own_relaxed_structures_in_eV_per_atom": -0.256, "energy_above_competing_phases_in_a_learned_potential_at_its_own_relaxed_structures_in_meV_per_atom": 16}, "structure": {"cell": {"a": 3.816}, "sites": [["La", "1a", 0, 0, 0], ["Ag", "1b", 0.5, 0.5, 0.5]], "relaxed_in": "r²SCAN", "starting_structure": "a calculated one from the Materials Project"}, "notes_on_the_results": {"notes": ["Learned potentials relaxed the crystal again, with its symmetry kept, so the structure and all values here come from their relaxations and not from DFT's. They give no moments and no gap. This is PET-MAD's structure.", "Relaxed LaAg: space group Pm-3m, 2 atoms in the primitive cell, 27.34 Å³ per atom, 7.49 g/cm³", "{\"group\": \"Pm-3m\", \"cell\": {\"a\": 3.796}, \"sites\": [[\"La\", \"1a\", 0, 0, 0], [\"Ag\", \"1b\", 0.5, 0.5, 0.5]]}", "Neighbours: La has 8 Ag at 3.29 Å and 6 La at 3.80 Å. Ag has 8 La at 3.29 Å and 6 Ag at 3.80 Å.", "PET-MAD | r²SCAN | Pm-3m | 27.34 | −0.256 | −18 | 16", "PET-OMATPES | r²SCAN | Pm-3m | 27.75 | −0.276 | −24 | 0", "PET-OMat | PBE | Pm-3m | 28.19 | −0.264 | −16 | 8", "MACE-MPA-0 | PBE | Pm-3m | 28.13 | −0.280 | −20 | −10", "Each potential's energies are on its own scale. It relaxed the elements too, and the listed phases that were likeliest to compete: 10 compounds of other formulas and 2 other structures of this formula. In PET-MAD the energy above these competing phases is 16 meV per atom, which is the height above the lowest other listed structure.", "In PET-MAD, the lowest mixture is 55% LaAg₂ (from the Materials Project, space group Imma) and 45% La₇Ag₃ (from Alexandria, space group P6_3mc), by atoms. In PET-OMATPES, PET-OMat and MACE-MPA-0, it is 62% La₃Ag₂ (from Alexandria, space group P4/mmm) and 38% LaAg₂ (from the Materials Project, space group Imma), by atoms. In PET-MAD, PET-OMATPES and PET-OMat, the formula's lowest other listed structure is LaAg (structure by analogy, space group Pnma). In MACE-MPA-0, it is LaAg (structure by analogy, space group Cmcm).", "Relaxing the crystal took 2 steps in PET-MAD, 2 steps in PET-OMATPES (from PET-MAD's result), 2 steps in PET-OMat and 2 steps in MACE-MPA-0."]}, "run_times": {"this_calculation": ["The learned potentials MACE-MPA-0, PET-MAD, PET-OMat and PET-OMATPES, relaxation in each, 17 runs: from 12 s (2 atoms) to 41 s (4 atoms) on 4 vCPUs, summing to 7.3 min."]}}